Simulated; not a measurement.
{"series": "Competing phases: rutile TiO₂ with n times 1 Ta for Ti and 1 N for O, in the lowest arrangement found, stress-free", "what_changes": "the share", "about": "These values are gathered from the members' own records, and the series may have further members that aren't given here. A pair of members is compared in the methods that have both. The methods disagree on it if two put it in opposite orders, each by more than any stated margin, and it's otherwise too close to tell if one is within that margin. Signs are counted likewise. A percentage is null where the mean size is within the margin. Agreement between methods doesn't show that they're right.", "quantities": [{"quantity": "the anatase phase's energy over the rutile one's, in meV per formula unit", "methods_and_checks": [{"for": ["n = 0"], "about": "DFT in VASP at 0 K, in small ordered cells, from structures that the learned potential PET-MAD proposed. Each functional has its own relaxations, but for HSE06, which is on the r²SCAN+rVV10 structures. Of the checks against measurements that bear on such cells, r²SCAN+rVV10 passed none and missed 1, as the members' records say. Every method here puts undoped anatase, brookite and α-PbO₂-type TiO₂ below rutile, though all three are measured to lie above it."}, {"for": ["n = 1 in 16 formula units, Ti₁₅TaO₃₁N", "n = 1 in 8 formula units, Ti₇TaO₁₅N", "n = 2 in 8 formula units, Ti₆Ta₂O₁₄N₂"], "about": "DFT in VASP at 0 K, in small ordered cells, from structures that the learned potential PET-MAD proposed. Each functional has its own relaxations, but for HSE06, which is on the r²SCAN+rVV10 structures. Of the checks against measurements that bear on such cells, r²SCAN+rVV10 passed none and missed 1, as the members' records say. A doped cell is one arrangement in one shape of cell, either of which can decide the sign of a change. Every method here puts undoped anatase, brookite and α-PbO₂-type TiO₂ below rutile, though all three are measured to lie above it."}], "members": [{"member": "n = 0", "r²SCAN+rVV10": -4.3, "PBEsol": -62.8, "LDA": -34.6, "HSE06": -91.3}, {"member": "n = 1 in 16 formula units, Ti₁₅TaO₃₁N", "r²SCAN+rVV10": -7.2, "PBEsol": -65.1, "LDA": -37.8, "HSE06": -98.5}, {"member": "n = 1 in 8 formula units, Ti₇TaO₁₅N", "r²SCAN+rVV10": -11.6, "PBEsol": -69.0, "LDA": -43.5, "HSE06": -100.6}, {"member": "n = 2 in 8 formula units, Ti₆Ta₂O₁₄N₂", "note": "As the cell repeats, its added Ta atoms form endless rows of sites under 4.7 Å apart.", "r²SCAN+rVV10": -27.9, "PBEsol": -83.5, "LDA": -60.0, "HSE06": -120.7}], "agreement": {"margin": 1.5, "all methods": {"on_each_member's_sign": {"agree": 4, "disagree": 0}, "on_each_pair's_order": {"agree": 6, "disagree": 0}}, "PBEsol against r²SCAN+rVV10": {"on_each_member's_sign": {"agree": 4, "disagree": 0}, "on_each_pair's_order": {"agree": 6, "disagree": 0}, "mean_difference": -57.3, "mean_absolute_difference_as_percent_of_the_mean_size": 449.8, "mean_absolute_difference_in_changes_between_members_as_percent_of_their_mean_size": 12.2}, "LDA against r²SCAN+rVV10": {"on_each_member's_sign": {"agree": 4, "disagree": 0}, "on_each_pair's_order": {"agree": 6, "disagree": 0}, "mean_difference": -31.2, "mean_absolute_difference_as_percent_of_the_mean_size": 244.9, "mean_absolute_difference_in_changes_between_members_as_percent_of_their_mean_size": 8.9}, "HSE06 against r²SCAN+rVV10": {"on_each_member's_sign": {"agree": 4, "disagree": 0}, "on_each_pair's_order": {"agree": 6, "disagree": 0}, "mean_difference": -90.0, "mean_absolute_difference_as_percent_of_the_mean_size": 706.1, "mean_absolute_difference_in_changes_between_members_as_percent_of_their_mean_size": 26.2}}}, {"quantity": "the α-PbO₂-type phase's energy over the rutile one's, in meV per formula unit", "methods_and_checks": [{"for": ["n = 0"], "about": "DFT in VASP at 0 K, in small ordered cells, from structures that the learned potential PET-MAD proposed. Each functional has its own relaxations, but for HSE06, which is on the r²SCAN+rVV10 structures. Of the checks against measurements that bear on such cells, r²SCAN+rVV10 passed none and missed 1, as the members' records say. Every method here puts undoped anatase, brookite and α-PbO₂-type TiO₂ below rutile, though all three are measured to lie above it."}, {"for": ["n = 1 in 16 formula units, Ti₁₅TaO₃₁N", "n = 1 in 8 formula units, Ti₇TaO₁₅N", "n = 2 in 8 formula units, Ti₆Ta₂O₁₄N₂"], "about": "DFT in VASP at 0 K, in small ordered cells, from structures that the learned potential PET-MAD proposed. Each functional has its own relaxations, but for HSE06, which is on the r²SCAN+rVV10 structures. Of the checks against measurements that bear on such cells, r²SCAN+rVV10 passed none and missed 1, as the members' records say. A doped cell is one arrangement in one shape of cell, either of which can decide the sign of a change. Every method here puts undoped anatase, brookite and α-PbO₂-type TiO₂ below rutile, though all three are measured to lie above it."}], "members": [{"member": "n = 0", "r²SCAN+rVV10": -26.6, "PBEsol": -22.4, "LDA": -28.5, "HSE06": -6.2}, {"member": "n = 1 in 16 formula units, Ti₁₅TaO₃₁N", "r²SCAN+rVV10": -26.1, "PBEsol": -22.0, "LDA": -29.1, "HSE06": -8.3}, {"member": "n = 1 in 8 formula units, Ti₇TaO₁₅N", "r²SCAN+rVV10": -24.4, "PBEsol": -20.0, "LDA": -28.5, "HSE06": -5.1}, {"member": "n = 2 in 8 formula units, Ti₆Ta₂O₁₄N₂", "note": "As the cell repeats, its added Ta atoms form endless rows of sites under 4.7 Å apart.", "r²SCAN+rVV10": -29.0, "PBEsol": -23.5, "LDA": -35.8, "HSE06": -8.3}], "agreement": {"margin": 1.5, "all methods": {"on_each_member's_sign": {"agree": 4, "disagree": 0}, "on_each_pair's_order": {"agree": 1, "disagree": 0, "too_close_to_tell": 5}}, "PBEsol against r²SCAN+rVV10": {"on_each_member's_sign": {"agree": 4, "disagree": 0}, "on_each_pair's_order": {"agree": 3, "disagree": 0, "too_close_to_tell": 3}, "mean_difference": 4.55, "mean_absolute_difference_as_percent_of_the_mean_size": 17.2, "mean_absolute_difference_in_changes_between_members_as_percent_of_their_mean_size": 30.8}, "LDA against r²SCAN+rVV10": {"on_each_member's_sign": {"agree": 4, "disagree": 0}, "on_each_pair's_order": {"agree": 3, "disagree": 0, "too_close_to_tell": 3}, "mean_difference": -3.95, "mean_absolute_difference_as_percent_of_the_mean_size": 14.9, "mean_absolute_difference_in_changes_between_members_as_percent_of_their_mean_size": 110.5}, "HSE06 against r²SCAN+rVV10": {"on_each_member's_sign": {"agree": 4, "disagree": 0}, "on_each_pair's_order": {"agree": 3, "disagree": 0, "too_close_to_tell": 3}, "mean_difference": 19.6, "mean_absolute_difference_as_percent_of_the_mean_size": 73.7, "mean_absolute_difference_in_changes_between_members_as_percent_of_their_mean_size": 68.5}}}]}